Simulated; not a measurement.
{"formula": "TlBS3", "space_group": "P2_1/c", "property": "lattice thermal conductivity", "of": {"temperature_K": 600}, "method": {"name": "the phonons' Boltzmann equation with three-phonon, four-phonon and isotope scattering, and wave-like tunnelling between branches, on forces from r²SCAN", "program": "The DFT code, phono3py 4.13 and FourPhonon 1.3, with our own scripts for the force constants", "known_error": "In our tests near 300 K, some in PBEsol, crystals that were too anharmonic for this method or had imaginary modes came out at 0.3 to 4 times the measured value."}, "notes": ["Wavevectors q are in the reciprocal axes of the conventional cell.", "The vibrations are calculated without spin–orbit coupling, which can shift them with such heavy atoms.", "The remaining notes are on the crystal's structure and ground state.", "The gap in r²SCAN is typically 20 to 30% too narrow, by our tests.", "With spin–orbit coupling a gap in r²SCAN is usually too narrow, so it needn't be nearer the real one than the gap without."], "caution": "Some of these results are doubtful; see the notes after them.", "values": {"conductivity_W_per_m_K": null}, "structure": {"cell": {"a": 6.954, "b": 11.937, "c": 5.796, "beta": 113.43}, "sites": [["Tl", "4e", 0.2485, 0.087, 0.2737], ["B", "4e", 0.1997, 0.7298, 0.1416], ["S", "4e", 0.0347, 0.6967, 0.7973], ["S", "4e", 0.31, 0.5962, 0.3299], ["S", "4e", 0.4441, 0.6816, 0.6694]], "relaxed_in": "r²SCAN", "starting_structure": "a measured one from the Crystallography Open Database"}, "ground_state": {"method": "r²SCAN", "program": "dft", "energy_above_hull_meV_per_atom": 8, "magnetic_order": "none"}, "notes_on_the_results": {"notes": ["The conductivity isn't settled, since at 600 K the calculated widths of its phonons are on average 18.2% of their frequencies, counting none as over 100%, and we trust this perturbation theory only up to 8%. Without four-phonon scattering, whose calculated rates are unsure once they are so high, the mean width would be 8.8%. The fitted force constants give no imaginary phonon.", "The solution itself came to 0.38 W/(m K), as a mean over directions. That and the figures below may be far off, and count as no values. In our tests, crystals that were too anharmonic mostly came out at 0.4 to 0.9 times their measured conductivities, but CuI at 4 times. The force constants were fitted to the forces in 70 randomly displaced supercells, with Born charges found by perturbation theory with r²SCAN.", "By direction, the solution came to 0.27 W/(m K) along a, 0.19 along b and 0.76 along c, and its principal values are 0.19, 0.19 and 0.76. The lowest lies 2° from the normal to b and c.", "The heat capacity is 1.76 MJ/(m³ K). In displacements as large as classical thermal motion's, the cubic forces are 22% of the harmonic ones. The strongest bonds set that figure, which says little of a loosely held atom. Over all the modes, most of which carry little heat, the phonons' widths are on average 18.2% of their frequencies, and would be 8.8% without four-phonon scattering. Four-phonon collisions make 31% of the scattering of those that carry the heat.", "Half of the heat is carried by phonons below 187 cm⁻¹, and nine tenths below 328, in a spectrum that reaches 747 and whose widest gap runs from 497 to 599. Half is carried by free paths of over 0.82 nm, in modes that hold 4.3% of the heat capacity. Half is carried by phonons that are faster than 1.6 km/s, and half by those that live longer than 0.55 ps. These medians follow whichever modes still carry the heat, so more scattering can raise them. Those figures are of the mean over directions. In the worst one, half of the heat is carried by modes that hold 0.50% of the heat capacity, and the carriers' velocities have a median component that way of 0.77 km/s, and their lifetimes a median of 1.1 ps. In the best, those are 3.5%, 1.7 km/s and 0.54 ps.", "By frequency, in steps of 50 cm⁻¹ from zero, the shares of the heat are 16, 13, 6, 24, 19, 11, 5 and 2%, with 4% above 400. By branch, counted from the lowest at each wavevector, the first 6 carry 5, 5, 2, 1, 0 and 0%, and the other 54 together 87%.", "These are the 8 modes with the largest shares of the heat on this mesh of 315 wavevectors, each with its number of equivalent wavevectors, its frequency, speed and lifetime, and their joint share: branch 2 at q = (1/7, 0, −1/9), ×2, 14 cm⁻¹, 1.7 km/s, 4.2 ps, 0.9%; branch 2 at q = (0, 1/5, 0), ×2, 8 cm⁻¹, 1.4 km/s, 6.4 ps, 0.7%; branch 1 at q = (0, 1/5, 0), ×2, 7 cm⁻¹, 1.2 km/s, 8.1 ps, 0.7%; branch 3 at q = (0, 1/5, 0), ×2, 14 cm⁻¹, 2.2 km/s, 2.5 ps, 0.6%; branch 25 at q = (1/7, 1/5, −4/9), ×4, 187 cm⁻¹, 3.2 km/s, 0.78 ps, 0.6%; branch 1 at q = (1/7, 0, 0), ×2, 8 cm⁻¹, 1.6 km/s, 3.4 ps, 0.6%; branch 25 at q = (1/7, 2/5, 4/9), ×4, 187 cm⁻¹, 3.2 km/s, 0.71 ps, 0.6%; branch 25 at q = (4/7, 1/5, −4/9), ×4, 187 cm⁻¹, 3.4 km/s, 0.64 ps, 0.6%. The modes nearest Γ also stand for the longer waves that the mesh misses, so their shares, and those of the lowest frequencies, depend on the mesh. The four-phonon rates are sampled at random, so the lifetime and share of a mode that is scattered mostly that way can be far off.", "It would be 27% higher without four-phonon scattering, 1% higher with one isotope of each element, and the same by relaxation times, which treat every collision as resisting the flow. Tunnelling between modes gives 56% of it, or 0.21 W/(m K), which is left out of the shares of the heat above. In grains of 100 nm, whose walls scatter every phonon, it is 0.38 W/(m K), or 100% as much. That includes 0.21 W/(m K) of tunnelling, which was calculated again with the walls' scattering added to the modes' widths. Of the heat in those grains, tunnelling aside, half is carried below 187 cm⁻¹ and nine tenths below 328, and the lowest three branches carry 11%. With tunnelling, the conductivity within such a grain is 0.26 W/(m K) along a, 0.19 along b and 0.76 along c. Tunnelling isn't calculated again for the mean values without four-phonon scattering and with one isotope of each element, but is held at 0.21 W/(m K).", "By the fitted force constants, the lowest optical mode at Γ is 23 cm⁻¹, with 93% of its kinetic energy on Tl; and the lowest mode of the waves that double the cell, at q = (0, 1/2, 0), is 16 cm⁻¹, with 77% of its kinetic energy on Tl and 21% on S. Under 40 cm⁻¹ the fit can be off by tens of cm⁻¹, and can hide a weak instability. A mode can be low because its atoms are heavy, so these shares needn't show which atom is held most loosely.", "At 600 K its phonons are strongly damped. Heat then also shifts their frequencies, which is left out, and can change the value by a third or more.", "A separate calculation of its harmonic spectrum, by frozen waves, found no imaginary mode at its own wavevectors."]}, "run_times": {"this_property": ["Drawing of randomly displaced supercells: 1 s on 4 vCPUs (AMD EPYC).", "r²SCAN single point, 74 runs: from 8 s (60 atoms, 6 k-points) to 26 s (100 atoms, 6 k-points) on 16 vCPUs (AMD EPYC), summing to 20 min.", "r²SCAN DFPT permittivity and Born charges with their ground state (20 atoms, 40 k-points, further k-points of its own for the field's response): 30 s on 16 vCPUs (AMD EPYC).", "phono3py and FourPhonon, phonon Boltzmann transport with three-phonon scattering and randomly sampled four-phonon processes, after a fit of force constants to given forces (20 atoms, 315 three-phonon q-points): 6.9 min on 16 vCPUs (AMD EPYC).", "Together these used 7.3 vCPU-hours."]}}